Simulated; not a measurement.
{"series": "HfO2 with n Zr on cation sites, in a cell of 32 formula units, stress-free", "what_changes": "the number n", "about": "These values are gathered from the members' own records, and the series may have further members that aren't given here. A pair of members is compared in the methods that have both. The methods disagree on it if two put it in opposite orders, each by more than any stated margin, and it's otherwise too close to tell if one is within that margin. Signs are counted likewise. A percentage is null where the mean size is within the margin. Agreement between methods doesn't show that they're right.", "quantities": [{"quantity": "the monoclinic (P2₁/c) phase's energy over the polar phase's, in meV per formula unit", "methods_and_checks": ["DFT, from structures that the learned potential PET-MAD proposed. Each semilocal functional has its own relaxations, and any other method is a single point on those of r²SCAN+rVV10. The nearest checks against measurements follow, for r²SCAN+rVV10. The tetragonal phase's energy over the monoclinic's at 0 K, against the heats of that change in hot HfO2 and ZrO2: 28% too high on 2 values (mark 30%); the change is 98% off. This missed our marks. Whether the dopants with which one lab found a high remanent polarisation (Y, La, Sr, Ba, Nd, Sm and Er) favour polar over monoclinic HfO2, at 6.25%, more than those with a low one (Al, Ga, In, Mg, Co and Ni): 42 of 42 pairs go the right way. This met our marks. The order within either group wasn't tested. Which way HfO2's phases move with more Y, Sr, Ba, Mg or Ce, against experiment: 5 of 6 go the right way. This met our marks. The wrong one is Mg's."], "members": [{"member": "n = 0 (Hf32O64)", "r²SCAN+rVV10": -44.2, "r²SCAN": -61.7, "PBEsol": -60.8, "LDA": -49.6, "HSE06": -69.3, "RPA@r²SCAN": -45.1}, {"member": "n = 8 (Hf24Zr8O64)", "r²SCAN+rVV10": -41.4, "r²SCAN": -58.7, "PBEsol": -58.5, "LDA": -46.8, "HSE06": -67.5}, {"member": "n = 16 (Hf16Zr16O64)", "r²SCAN+rVV10": -38.9, "r²SCAN": -55.8, "PBEsol": -56.5, "LDA": -44.2, "HSE06": -65.6}, {"member": "n = 24 (Zr24Hf8O64)", "r²SCAN+rVV10": -36.4, "r²SCAN": -53.0, "PBEsol": -54.5, "LDA": -41.7, "HSE06": -63.9}], "agreement": {"margin": 2.0, "all methods": {"on_each_member's_sign": {"agree": 4, "disagree": 0}, "on_each_pair's_order": {"agree": 3, "disagree": 0, "too_close_to_tell": 3}}, "r²SCAN against r²SCAN+rVV10": {"on_each_member's_sign": {"agree": 4, "disagree": 0}, "on_each_pair's_order": {"agree": 6, "disagree": 0}, "mean_difference": -17.1, "mean_absolute_difference_as_percent_of_the_mean_size": 42.4, "mean_absolute_difference_in_changes_between_members_as_percent_of_their_mean_size": 12.0}, "PBEsol against r²SCAN+rVV10": {"on_each_member's_sign": {"agree": 4, "disagree": 0}, "on_each_pair's_order": {"agree": 4, "disagree": 0, "too_close_to_tell": 2}, "mean_difference": -17.4, "mean_absolute_difference_as_percent_of_the_mean_size": 43.1, "mean_absolute_difference_in_changes_between_members_as_percent_of_their_mean_size": 19.3}, "LDA against r²SCAN+rVV10": {"on_each_member's_sign": {"agree": 4, "disagree": 0}, "on_each_pair's_order": {"agree": 6, "disagree": 0}, "mean_difference": -5.35, "mean_absolute_difference_as_percent_of_the_mean_size": 13.3, "mean_absolute_difference_in_changes_between_members_as_percent_of_their_mean_size": 1.5}, "HSE06 against r²SCAN+rVV10": {"on_each_member's_sign": {"agree": 4, "disagree": 0}, "on_each_pair's_order": {"agree": 3, "disagree": 0, "too_close_to_tell": 3}, "mean_difference": -26.3, "mean_absolute_difference_as_percent_of_the_mean_size": 65.5, "mean_absolute_difference_in_changes_between_members_as_percent_of_their_mean_size": 30.1}}}, {"quantity": "the tetragonal (P4₂/nmc) phase's energy over the polar phase's, in meV per formula unit", "methods_and_checks": ["DFT, from structures that the learned potential PET-MAD proposed. Each semilocal functional has its own relaxations, and any other method is a single point on those of r²SCAN+rVV10. The nearest checks against measurements follow, for r²SCAN+rVV10. The tetragonal phase's energy over the monoclinic's at 0 K, against the heats of that change in hot HfO2 and ZrO2: 28% too high on 2 values (mark 30%); the change is 98% off. This missed our marks. Whether the dopants with which one lab found a high remanent polarisation (Y, La, Sr, Ba, Nd, Sm and Er) favour polar over monoclinic HfO2, at 6.25%, more than those with a low one (Al, Ga, In, Mg, Co and Ni): 42 of 42 pairs go the right way. This met our marks. The order within either group wasn't tested. Which way HfO2's phases move with more Y, Sr, Ba, Mg or Ce, against experiment: 5 of 6 go the right way. This met our marks. The wrong one is Mg's."], "members": [{"member": "n = 0 (Hf32O64)", "r²SCAN+rVV10": 81.3, "r²SCAN": 82.7, "PBEsol": 75.3, "LDA": 68.3, "HSE06": 77.2, "RPA@r²SCAN": 74.4}, {"member": "n = 8 (Hf24Zr8O64)", "r²SCAN+rVV10": 67.5, "r²SCAN": 69.5, "PBEsol": 62.9, "LDA": 53.7, "HSE06": 65.6}, {"member": "n = 16 (Hf16Zr16O64)", "r²SCAN+rVV10": 53.8, "r²SCAN": 56.3, "PBEsol": 50.4, "LDA": 39.1, "HSE06": 54.1}, {"member": "n = 24 (Zr24Hf8O64)", "r²SCAN+rVV10": 40.2, "r²SCAN": 43.3, "PBEsol": 38.2, "LDA": 24.6, "HSE06": 42.8}], "agreement": {"margin": 2.0, "all methods": {"on_each_member's_sign": {"agree": 4, "disagree": 0}, "on_each_pair's_order": {"agree": 6, "disagree": 0}}, "r²SCAN against r²SCAN+rVV10": {"on_each_member's_sign": {"agree": 4, "disagree": 0}, "on_each_pair's_order": {"agree": 6, "disagree": 0}, "mean_difference": 2.25, "mean_absolute_difference_as_percent_of_the_mean_size": 3.7, "mean_absolute_difference_in_changes_between_members_as_percent_of_their_mean_size": 4.1}, "PBEsol against r²SCAN+rVV10": {"on_each_member's_sign": {"agree": 4, "disagree": 0}, "on_each_pair's_order": {"agree": 6, "disagree": 0}, "mean_difference": -4.0, "mean_absolute_difference_as_percent_of_the_mean_size": 6.6, "mean_absolute_difference_in_changes_between_members_as_percent_of_their_mean_size": 9.6}, "LDA against r²SCAN+rVV10": {"on_each_member's_sign": {"agree": 4, "disagree": 0}, "on_each_pair's_order": {"agree": 6, "disagree": 0}, "mean_difference": -14.3, "mean_absolute_difference_as_percent_of_the_mean_size": 23.5, "mean_absolute_difference_in_changes_between_members_as_percent_of_their_mean_size": 6.4}, "HSE06 against r²SCAN+rVV10": {"on_each_member's_sign": {"agree": 4, "disagree": 0}, "on_each_pair's_order": {"agree": 6, "disagree": 0}, "mean_difference": -0.775, "mean_absolute_difference_as_percent_of_the_mean_size": 3.7, "mean_absolute_difference_in_changes_between_members_as_percent_of_their_mean_size": 16.3}}}, {"quantity": "the polar phase's gap, in eV", "methods_and_checks": ["DFT, from structures that the learned potential PET-MAD proposed. Each semilocal functional has its own relaxations, and any other method is a single point on those of r²SCAN+rVV10. The gap counts a defect's level. The nearest checks against measurements follow. The HSE06 gap, against a film of Hf0.5Zr0.5O2: 6% too high on 1 value (mark 10%). This met our marks."], "members": [{"member": "n = 0 (Hf32O64)", "r²SCAN+rVV10": 4.98, "r²SCAN": 4.98, "PBEsol": 4.38, "LDA": 4.37, "HSE06": 6.14, "G₀W₀@r²SCAN": 6.47}, {"member": "n = 8 (Hf24Zr8O64)", "r²SCAN+rVV10": 4.67, "r²SCAN": 4.67, "PBEsol": 4.12, "LDA": 4.14, "HSE06": 5.82}, {"member": "n = 16 (Hf16Zr16O64)", "r²SCAN+rVV10": 4.58, "r²SCAN": 4.57, "PBEsol": 4.03, "LDA": 4.06, "HSE06": 5.72}, {"member": "n = 24 (Zr24Hf8O64)", "r²SCAN+rVV10": 4.47, "r²SCAN": 4.47, "PBEsol": 3.94, "LDA": 3.96, "HSE06": 5.61}], "agreement": {"margin": 0.03, "all methods": {"on_each_member's_sign": {"agree": 4, "disagree": 0}, "on_each_pair's_order": {"agree": 6, "disagree": 0}}, "r²SCAN against r²SCAN+rVV10": {"on_each_member's_sign": {"agree": 4, "disagree": 0}, "on_each_pair's_order": {"agree": 6, "disagree": 0}, "mean_difference": -0.0025, "mean_absolute_difference_as_percent_of_the_mean_size": 0.1, "mean_absolute_difference_in_changes_between_members_as_percent_of_their_mean_size": 1.9}, "PBEsol against r²SCAN+rVV10": {"on_each_member's_sign": {"agree": 4, "disagree": 0}, "on_each_pair's_order": {"agree": 6, "disagree": 0}, "mean_difference": -0.557, "mean_absolute_difference_as_percent_of_the_mean_size": 11.9, "mean_absolute_difference_in_changes_between_members_as_percent_of_their_mean_size": 13.0}, "LDA against r²SCAN+rVV10": {"on_each_member's_sign": {"agree": 4, "disagree": 0}, "on_each_pair's_order": {"agree": 6, "disagree": 0}, "mean_difference": -0.543, "mean_absolute_difference_as_percent_of_the_mean_size": 11.6, "mean_absolute_difference_in_changes_between_members_as_percent_of_their_mean_size": 19.1}, "HSE06 against r²SCAN+rVV10": {"on_each_member's_sign": {"agree": 4, "disagree": 0}, "on_each_pair's_order": {"agree": 6, "disagree": 0}, "mean_difference": 1.15, "mean_absolute_difference_as_percent_of_the_mean_size": 24.5, "mean_absolute_difference_in_changes_between_members_as_percent_of_their_mean_size": 4.3}}}, {"quantity": "the barrier to uniform reversal by the tetragonal structure, in meV per formula unit", "methods_and_checks": ["DFT, from structures that the learned potential PET-MAD proposed. Each semilocal functional has its own relaxations, and any other method is a single point on those of r²SCAN+rVV10. A barrier is its top over the starting state, so it leaves out the larger climb from any lower structure on the way. Barriers have no measured values. The nearest checks against measurements follow, for r²SCAN+rVV10. The steepest slope of a uniform reversal's energy against its polarisation, on the route where it's least, against the coercive fields along c of (111) HfO2 films with Ce, Y or Zr: 7.7 times as large on 5 values (mark 50%). This missed our marks. Films switch by nuclei and moving walls."], "members": [{"member": "n = 0 (Hf32O64)", "r²SCAN+rVV10": 85.6, "r²SCAN": 84.6, "PBEsol": 79.8, "LDA": 78.9, "HSE06": 80.2, "RPA@r²SCAN": 83.9}, {"member": "n = 8 (Hf24Zr8O64)", "r²SCAN+rVV10": 73.5, "r²SCAN": 72.5, "PBEsol": 69.1, "LDA": 67.4, "HSE06": 69.8}, {"member": "n = 16 (Hf16Zr16O64)", "r²SCAN+rVV10": 62.2, "r²SCAN": 61.1, "PBEsol": 59.2, "LDA": 56.9, "HSE06": 59.4}, {"member": "n = 24 (Zr24Hf8O64)", "r²SCAN+rVV10": 51.6, "r²SCAN": 50.4, "PBEsol": 49.9, "LDA": 47.3, "HSE06": 49.8}], "agreement": {"margin": 2.0, "all methods": {"on_each_member's_sign": {"agree": 4, "disagree": 0}, "on_each_pair's_order": {"agree": 6, "disagree": 0}}, "r²SCAN against r²SCAN+rVV10": {"on_each_member's_sign": {"agree": 4, "disagree": 0}, "on_each_pair's_order": {"agree": 6, "disagree": 0}, "mean_difference": -1.08, "mean_absolute_difference_as_percent_of_the_mean_size": 1.6, "mean_absolute_difference_in_changes_between_members_as_percent_of_their_mean_size": 0.6}, "PBEsol against r²SCAN+rVV10": {"on_each_member's_sign": {"agree": 4, "disagree": 0}, "on_each_pair's_order": {"agree": 6, "disagree": 0}, "mean_difference": -3.73, "mean_absolute_difference_as_percent_of_the_mean_size": 5.5, "mean_absolute_difference_in_changes_between_members_as_percent_of_their_mean_size": 12.1}, "LDA against r²SCAN+rVV10": {"on_each_member's_sign": {"agree": 4, "disagree": 0}, "on_each_pair's_order": {"agree": 6, "disagree": 0}, "mean_difference": -5.6, "mean_absolute_difference_as_percent_of_the_mean_size": 8.2, "mean_absolute_difference_in_changes_between_members_as_percent_of_their_mean_size": 7.1}, "HSE06 against r²SCAN+rVV10": {"on_each_member's_sign": {"agree": 4, "disagree": 0}, "on_each_pair's_order": {"agree": 6, "disagree": 0}, "mean_difference": -3.43, "mean_absolute_difference_as_percent_of_the_mean_size": 5.0, "mean_absolute_difference_in_changes_between_members_as_percent_of_their_mean_size": 10.3}}}, {"quantity": "the barrier to uniform reversal across the cation planes, in meV per formula unit", "methods_and_checks": ["DFT, from structures that the learned potential PET-MAD proposed. Each semilocal functional has its own relaxations, and any other method is a single point on those of r²SCAN+rVV10. A barrier is its top over the starting state, so it leaves out the larger climb from any lower structure on the way. Barriers have no measured values. The nearest checks against measurements follow, for r²SCAN+rVV10. The steepest slope of a uniform reversal's energy against its polarisation, on the route where it's least, against the coercive fields along c of (111) HfO2 films with Ce, Y or Zr: 7.7 times as large on 5 values (mark 50%). This missed our marks. Films switch by nuclei and moving walls."], "members": [{"member": "n = 0 (Hf32O64)", "r²SCAN+rVV10": 167.7, "r²SCAN": 182.0, "PBEsol": 170.5, "LDA": 166.2, "HSE06": 200.1, "RPA@r²SCAN": 180.2}, {"member": "n = 8 (Hf24Zr8O64)", "r²SCAN+rVV10": 157.8, "r²SCAN": 171.7, "PBEsol": 161.4, "LDA": 157.2, "HSE06": 190.8}, {"member": "n = 16 (Hf16Zr16O64)", "r²SCAN+rVV10": 147.9, "r²SCAN": 161.5, "PBEsol": 152.3, "LDA": 148.1, "HSE06": 181.5}, {"member": "n = 24 (Zr24Hf8O64)", "r²SCAN+rVV10": 138.3, "r²SCAN": 151.7, "PBEsol": 143.3, "LDA": 139.2, "HSE06": 172.5}], "agreement": {"margin": 2.0, "all methods": {"on_each_member's_sign": {"agree": 4, "disagree": 0}, "on_each_pair's_order": {"agree": 6, "disagree": 0}}, "r²SCAN against r²SCAN+rVV10": {"on_each_member's_sign": {"agree": 4, "disagree": 0}, "on_each_pair's_order": {"agree": 6, "disagree": 0}, "mean_difference": 13.8, "mean_absolute_difference_as_percent_of_the_mean_size": 9.0, "mean_absolute_difference_in_changes_between_members_as_percent_of_their_mean_size": 3.1}, "PBEsol against r²SCAN+rVV10": {"on_each_member's_sign": {"agree": 4, "disagree": 0}, "on_each_pair's_order": {"agree": 6, "disagree": 0}, "mean_difference": 3.95, "mean_absolute_difference_as_percent_of_the_mean_size": 2.6, "mean_absolute_difference_in_changes_between_members_as_percent_of_their_mean_size": 7.5}, "LDA against r²SCAN+rVV10": {"on_each_member's_sign": {"agree": 4, "disagree": 0}, "on_each_pair's_order": {"agree": 6, "disagree": 0}, "mean_difference": -0.25, "mean_absolute_difference_as_percent_of_the_mean_size": 0.5, "mean_absolute_difference_in_changes_between_members_as_percent_of_their_mean_size": 8.2}, "HSE06 against r²SCAN+rVV10": {"on_each_member's_sign": {"agree": 4, "disagree": 0}, "on_each_pair's_order": {"agree": 6, "disagree": 0}, "mean_difference": 33.3, "mean_absolute_difference_as_percent_of_the_mean_size": 21.8, "mean_absolute_difference_in_changes_between_members_as_percent_of_their_mean_size": 6.1}}}, {"quantity": "the barrier on the lowest free path found, in meV per formula unit", "methods_and_checks": ["DFT, from structures that the learned potential PET-MAD proposed. Each semilocal functional has its own relaxations, and any other method is a single point on those of r²SCAN+rVV10. A barrier is its top over the starting state, so it leaves out the larger climb from any lower structure on the way. On a free path the rows of atoms needn't reverse in step, so its barrier depends on the cell's size. The main method is r²SCAN+rVV10. The other methods have only the saddle that is highest in the main one. Barriers have no measured values. The nearest checks against measurements follow, for r²SCAN+rVV10. The steepest slope of a uniform reversal's energy against its polarisation, on the route where it's least, against the coercive fields along c of (111) HfO2 films with Ce, Y or Zr: 7.7 times as large on 5 values (mark 50%). This missed our marks. Films switch by nuclei and moving walls."], "members": [{"member": "n = 0 (Hf32O64)", "r²SCAN+rVV10": 60.9, "r²SCAN": 65.4, "PBEsol": 60.0, "LDA": 59.7}, {"member": "n = 8 (Hf24Zr8O64)", "r²SCAN+rVV10": 59.3, "r²SCAN": 63.9, "PBEsol": 58.6, "LDA": 58.3}, {"member": "n = 16 (Hf16Zr16O64)", "r²SCAN+rVV10": 56.8, "r²SCAN": 61.4, "PBEsol": 56.3, "LDA": 55.8}, {"member": "n = 24 (Zr24Hf8O64)", "note": "Its rows are in step at its top.", "r²SCAN+rVV10": 51.3, "r²SCAN": 50.2, "PBEsol": 49.7, "LDA": 46.9, "HSE06": 49.5}]}, {"quantity": "the polarisation that reverses by the tetragonal structure, in μC/cm²", "methods_and_checks": ["DFT, from structures that the learned potential PET-MAD proposed. Each semilocal functional has its own relaxations, and any other method is a single point on those of r²SCAN+rVV10. The nearest checks against measurements follow, for r²SCAN+rVV10. The polarisation by the tetragonal route, against spontaneous ones inferred from Y-doped HfO2 films: 12% off on 3 values (mark 20%). This met our marks. That polarisation, against √3 times the remanent one of (111) HfO2 films with Ce, Y or Zr: 2.1 times as large on 5 values (mark 20%); the changes are 46% off; 2 of 2 go the right way. This missed our marks. A remanent value counts only the part of a film that is polar and switches."], "members": [{"member": "n = 0 (Hf32O64)", "r²SCAN+rVV10": 53.9, "r²SCAN": 52.2, "PBEsol": 54.4, "LDA": 56.9}, {"member": "n = 8 (Hf24Zr8O64)", "r²SCAN+rVV10": 53.8, "r²SCAN": 52.1, "PBEsol": 54.4, "LDA": 56.8}, {"member": "n = 16 (Hf16Zr16O64)", "r²SCAN+rVV10": 53.8, "r²SCAN": 52.0, "PBEsol": 54.5, "LDA": 56.7}, {"member": "n = 24 (Zr24Hf8O64)", "r²SCAN+rVV10": 53.7, "r²SCAN": 51.9, "PBEsol": 54.5, "LDA": 56.6}], "agreement": {"margin": 0.3, "all methods": {"on_each_member's_sign": {"agree": 4, "disagree": 0}, "on_each_pair's_order": {"agree": 0, "disagree": 0, "too_close_to_tell": 6}}, "r²SCAN against r²SCAN+rVV10": {"on_each_member's_sign": {"agree": 4, "disagree": 0}, "on_each_pair's_order": {"agree": 0, "disagree": 0, "too_close_to_tell": 6}, "mean_difference": -1.75, "mean_absolute_difference_as_percent_of_the_mean_size": 3.3, "mean_absolute_difference_in_changes_between_members_as_percent_of_their_mean_size": null}, "PBEsol against r²SCAN+rVV10": {"on_each_member's_sign": {"agree": 4, "disagree": 0}, "on_each_pair's_order": {"agree": 0, "disagree": 0, "too_close_to_tell": 6}, "mean_difference": 0.65, "mean_absolute_difference_as_percent_of_the_mean_size": 1.2, "mean_absolute_difference_in_changes_between_members_as_percent_of_their_mean_size": null}, "LDA against r²SCAN+rVV10": {"on_each_member's_sign": {"agree": 4, "disagree": 0}, "on_each_pair's_order": {"agree": 0, "disagree": 0, "too_close_to_tell": 6}, "mean_difference": 2.95, "mean_absolute_difference_as_percent_of_the_mean_size": 5.5, "mean_absolute_difference_in_changes_between_members_as_percent_of_their_mean_size": null}}}, {"quantity": "the polarisation that reverses across the cation planes, in μC/cm²", "methods_and_checks": ["DFT, from structures that the learned potential PET-MAD proposed. Each semilocal functional has its own relaxations, and any other method is a single point on those of r²SCAN+rVV10. The nearest checks against measurements follow, for r²SCAN+rVV10. The polarisation by the tetragonal route, against spontaneous ones inferred from Y-doped HfO2 films: 12% off on 3 values (mark 20%). This met our marks. That polarisation, against √3 times the remanent one of (111) HfO2 films with Ce, Y or Zr: 2.1 times as large on 5 values (mark 20%); the changes are 46% off; 2 of 2 go the right way. This missed our marks. A remanent value counts only the part of a film that is polar and switches."], "members": [{"member": "n = 0 (Hf32O64)", "r²SCAN+rVV10": 68.2, "r²SCAN": 69.3, "PBEsol": 67.7, "LDA": 67.4}, {"member": "n = 8 (Hf24Zr8O64)", "r²SCAN+rVV10": 67.8, "r²SCAN": 68.9, "PBEsol": 67.3, "LDA": 67.0}, {"member": "n = 16 (Hf16Zr16O64)", "r²SCAN+rVV10": 67.3, "r²SCAN": 68.5, "PBEsol": 66.9, "LDA": 66.7}, {"member": "n = 24 (Zr24Hf8O64)", "r²SCAN+rVV10": 66.9, "PBEsol": 66.6, "LDA": 66.4}]}]}